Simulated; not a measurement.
{"formula": "LaPtGa2Al", "space_group": "Imm2", "property": "optical response and colour of a metal", "method": {"name": "r²SCAN", "program": "dft", "known_error": "In our tests on 21 metals, its reflectance near 633 nm missed the measured one by 4 percentage points in the median, but by 19 to 28 in copper, TiN and AuAl₂, and in an earlier test by 38 in VN."}, "notes": ["The spectrum is that of independent particles, without local fields or spin–orbit coupling. The free electrons' damping isn't calculated, but taken as 0.1 eV. The transitions between bands are smeared by 0.1 eV, and their lifetimes, which would smooth peaks and dips, are left out.", "A reflectance is a flat surface's at normal incidence, and the colour is that of its mirror reflection in daylight. They and ε are means over polarisations. The film is free-standing and has that mean ε, and the sunlight is AM1.5G. The sphere is far smaller than the wavelength, and a value for a range is a mean over photon energy.", "r²SCAN misplaces the f levels of La, so the transitions from or to them are unreliable.", "The lowest plasmon is taken as the first energy at which ε₁ rises through zero with an ε₂ under 2, or under 5 if that zero is sharp. The strongest peak of energy loss can lie far higher. Over 8 eV ε₁ often grazes zero, so the plasmon can be many eV wide, and another zero could have counted. Its energy hasn't been tested against measurement."], "values": {"unscreened_plasma_energy_of_free_electrons_eV": 4.6, "least_unscreened_plasma_energy_over_polarisations_eV": 4.03, "polarisation_of_plasmon_and_onset": "along a", "lowest_plasmon_eV": 13.7, "interband_onset_eV": null, "reflectance_percent": {"450 nm": 48, "550 nm": 56, "633 nm": 60, "650 nm": 61}, "permittivity_at_633_nm": {"ε1": -6.6, "ε2": 21}, "interband_ε2": {"0.5 eV": 47, "0.75 eV": 52, "1 eV": 35, "1.25 eV": 25, "1.5 eV": 26, "2 eV": 19, "3 eV": 13, "5 eV": 8.8}, "plasmonic_quality_−ε1/ε2_at_633_nm": 0.32, "colour_CIELAB": {"L*": 80, "a*": 1, "b*": 7, "C*": 7}, "sunlight_absorbed_by_an_opaque_piece_percent": 40, "daylight_through_a_10_nm_film_percent": 27, "width_of_hyperbolic_range_eV": 0.0, "absorption_of_a_small_sphere_in_water_um2_per_um3": {"400 to 700 nm": 17, "700 to 1350 nm": 5.1}, "mean_interband_ε2_from_800_to_2500_nm": 37}, "structure": {"cell": {"a": 4.287, "b": 4.359, "c": 10.728}, "sites": [["La", "2a", 0, 0, 0], ["Pt", "2a", 0, 0, 0.3589], ["Ga", "2a", 0, 0, 0.5919], ["Ga", "2b", 0, 0.5, 0.2413], ["Al", "2b", 0, 0.5, 0.7434]], "relaxed_in": "r²SCAN", "starting_structure": "a calculated one from the Alexandria database"}, "ground_state": {"method": "r²SCAN", "program": "dft", "energy_above_hull_meV_per_atom": 20, "magnetic_order": "none"}, "notes_on_the_results": {"notes": ["The free electrons' plasma energy is 4.60 eV (4.9 along a, 4.8 along b and 4.0 along c). The plasmon is given for light polarised along a, where the crystal conducts best. That polarisation's ε₁ first rises through zero at 1.04 eV, but with an ε₂ of 27 that is too damped to count as a plasmon. The lowest zero that is sharp, or has little loss, is the plasmon at 13.70 eV.", "Up to 8 eV, the mean ε₂ of the transitions between bands has a local peak of 52 at 0.7 eV. For light polarised along a, the ε₂ of the transitions between bands is already over 1 at 0.3 eV, the lowest energy that is looked at, so no onset is given. A clear window, in which it stays under 1 just above the plasmon, is looked for only where the plasmon lies under 5 eV.", "At 633 nm, by axis, ε is −9.3 + 25i along a, −9.0 + 22i along b and −1.6 + 15i along c. Depending on the polarisation, it reflects 65% along a, 64% along b and 51% along c, a contrast of 14 points.", "The absorption of a small sphere of it in water has no strong, clear peak between 0.5 and 5 eV, but rises to 59 μm² per μm³ by 5 eV. The sphere's plasmon needs ε₁ near −3.5 and a small ε₂.", "From 2.13 eV to 2.79 eV, ε₁ is negative for one polarisation and positive for another, and that is the widest of several such stretches. But to count as hyperbolic it has to be larger in size than ε₂ in both, and no such range is 0.05 eV wide. Within that stretch it comes nearest at 2.36 eV, where ε is −5.6 + 16i along a, −5.2 + 12i along b and 1.3 + 15i along c."]}, "run_times": {"this_property": ["r²SCAN single point with independent-particle optics (5 atoms, 576 k-points, 77 bands, k·p interpolation between the k-points): 81 s on 4 vCPUs (AMD EPYC)."]}}